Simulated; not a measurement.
{"formula": "YCuSnSe2S", "space_group": "Cmcm", "property": "Seebeck coefficient against doping and temperature", "of": {"carriers": "electrons"}, "method": {"name": "Boltzmann equation at a constant relaxation time, on r²SCAN's bands with spin–orbit coupling", "program": "The DFT code and BoltzTraP2 26.3.1", "known_error": "In our only tests with gaps over 1 eV in r²SCAN, on three oxides and TiCoSb, whose gaps reach 2.2 eV, it fell short of all 14 measured coefficients, typically by a third. Our checks add no k-points between the lines that a note describes, so a value can occasionally be off by several times what they show, above all where many bands cross near an edge, as in a supercell."}, "notes": ["Each mass is that of one parabolic band with as many electrons and the same conductivity or Seebeck coefficient.", "The values without an axis are for grains of all orientations side by side.", "While one sign of carrier conducts, the coefficient depends on how the relaxation time changes with energy, and not on its length. The second set of values has scattering in proportion to the density of states, which in doped crystals missed measurements by more, nearly always falling short, and sometimes had the wrong sign.", "The highest power factor is sought among the dopings of 10¹⁷ to 10²¹ per cm³ that give the coefficient the carriers' own sign, and leave the Fermi level within 0.5 eV of the gap.", "Doping only moves the Fermi level in the static crystal's bands, which is crude at 10²¹ per cm³. Phonon drag and polarons are left out, and whether the crystal can be so doped or so heated isn't calculated.", "The remaining notes are on the crystal's structure and ground state.", "r²SCAN puts Cu's and Ag's filled d levels too high, so such a compound's gap is typically 0.6 to 1.1 eV too narrow, and can close."], "values": {"net_doping_per_cm3": [1e+18, 1e+19, 1e+20, 1e+21], "seebeck_coefficient_microvolt_per_K": {"300 K": [-590, -393, -210, -72], "600 K": [-693, -495, -301, -125], "900 K": [-742, -545, -348, -161]}, "seebeck_coefficient_with_scattering_by_density_of_states_microvolt_per_K": {"300 K": [-508, -312, -134, -46], "600 K": [-622, -424, -233, -84], "900 K": [-681, -486, -291, -116]}, "seebeck_coefficient_by_axis_microvolt_per_K": {"a": {"300 K": [-603, -406, -224, -74], "600 K": [-699, -501, -305, -119], "900 K": [-740, -543, -345, -153]}, "b": {"300 K": [-582, -385, -200, -56], "600 K": [-675, -477, -282, -107], "900 K": [-722, -526, -329, -142]}, "c": {"300 K": [-566, -371, -200, -129], "600 K": [-742, -545, -355, -195], "900 K": [-807, -610, -414, -221]}}, "conductivity_over_relaxation_time_1e18_per_ohm_m_s": {"300 K": [0.043, 0.43, 4.1, 32], "600 K": [0.035, 0.35, 3.4, 30], "900 K": [0.03, 0.3, 3.0, 27]}, "conductivity_over_relaxation_time_by_axis_1e18_per_ohm_m_s": {"a": {"300 K": [0.056, 0.56, 5.5, 51], "600 K": [0.05, 0.5, 5.0, 44], "900 K": [0.043, 0.43, 4.3, 38]}, "b": {"300 K": [0.061, 0.6, 5.7, 37], "600 K": [0.045, 0.44, 4.3, 33], "900 K": [0.035, 0.35, 3.4, 28]}, "c": {"300 K": [0.012, 0.12, 1.0, 8.6], "600 K": [0.011, 0.11, 1.1, 12], "900 K": [0.012, 0.12, 1.2, 13]}}, "undoped_seebeck_coefficient_microvolt_per_K": {"900 K": -320}, "undoped_seebeck_coefficient_with_scattering_by_density_of_states_microvolt_per_K": {"900 K": -112}, "undoped_seebeck_coefficient_by_axis_microvolt_per_K": {"a": {"900 K": -332}, "b": {"900 K": -262}, "c": {"900 K": -459}}, "undoped_conductivity_over_relaxation_time_1e18_per_ohm_m_s": {"900 K": 0.0018}, "undoped_conductivity_over_relaxation_time_by_axis_1e18_per_ohm_m_s": {"a": {"900 K": 0.0026}, "b": {"900 K": 0.0022}, "c": {"900 K": 0.00069}}, "undoped_carriers_of_each_sign_per_cm3": {"900 K": 4e+16}, "fermi_level_above_the_conduction_band_bottom_eV": {"300 K": [-0.11, -0.05, 0.02, 0.14], "600 K": [-0.28, -0.16, -0.04, 0.12], "900 K": [-0.48, -0.3, -0.12, 0.09]}, "conductivity_mass_in_electron_masses": {"300 K": [0.66, 0.66, 0.69, 0.87], "600 K": [0.8, 0.8, 0.82, 0.95], "900 K": [0.94, 0.94, 0.95, 1.1]}, "seebeck_mass_in_electron_masses": {"300 K": [2.1, 2.1, 2.3, 2.5], "600 K": [2.4, 2.4, 2.4, 2.4], "900 K": [2.3, 2.3, 2.3, 2.2]}, "highest_power_factor_over_relaxation_time_1e10_W_per_m_K2_s": {"300 K": 22, "600 K": 49, "900 K": 69}, "doping_at_that_power_factor_per_cm3": {"300 K": 3e+20, "600 K": 6e+20, "900 K": 9e+20}, "seebeck_coefficient_at_that_power_factor_microvolt_per_K": {"300 K": -131, "600 K": -160, "900 K": -172}, "gap_of_these_bands_eV": 1.43}, "structure": {"cell": {"a": 3.982, "b": 13.291, "c": 10.252}, "sites": [["Y", "4a", 0, 0, 0], ["Cu", "4c", 0, 0.4762, 0.25], ["Sn", "4c", 0, 0.7471, 0.25], ["Se", "8f", 0, 0.3556, 0.0689], ["S", "4c", 0, 0.0743, 0.25]], "relaxed_in": "r²SCAN", "starting_structure": "a calculated one from the Open Quantum Materials Database"}, "ground_state": {"method": "r²SCAN", "program": "dft", "energy_above_hull_meV_per_atom": 67, "magnetic_order": "none"}, "notes_on_the_results": {"notes": ["The bands have a gap of 1.43 eV, against a gap of 1.48 eV without spin–orbit coupling.", "Within 0.3 eV of their bottom, the conduction bands have minima at the zone-boundary point k = (0.5, 0.5, 0) (2 valleys) and at the zone-boundary point k = (0, 1, 0) (one valley, 0.08 eV higher). Here k is in the reciprocal axes of the conventional cell. Valleys with a barrier of under 15 meV between them count as one. Where two bands cross, the interpolation can make the crossing look like a valley.", "The sums count the calculated bands' states within 1.2 eV of the band edges, with BoltzTraP2's limit on the Fermi function's argument (fd._FD_XMAX) set to 60. For the second set, our script finds the mean squared velocity at each energy in bins of 0.005 meV, on up to eight randomly shifted k-meshes.", "BoltzTraP2 interpolated the bands from 550 k-points that symmetry leaves distinct, and misses further points near the edges by about 2 meV. The crystal's lattice planes lie up to 10.3 Å apart, so each k-point near a band edge was put on a line of 12 across the zone, at right angles to those planes. As a check, the sums were repeated with lines of half as many, and with a Fourier series that is smoother from one line to the next, each time with other random shifts. That changes the given tables of Seebeck coefficients and conductivities by 4% or less, with a coefficient's size taken as at least 86 μV/K and at most 500.", "The undoped values hang on the gap, and the coefficient above all on the assumption that electrons and holes have the same relaxation time. At 900 K they hold only for a perfect crystal, since a real one's defects can outnumber so few carriers. At 300 and 600 K so few carriers cross the gap that they aren't given."]}, "run_times": {"this_property": ["r²SCAN+SOC single point with band energies, 3 runs (12 atoms, 48 k-points): from 14 s (bands at 40 k-points) to 31 s (bands at 151 k-points) on 16 vCPUs (AMD EPYC), summing to 64 s.", "r²SCAN+SOC single point with band energies, 2 runs (12 atoms, 48 k-points): 2.1 min (bands at 169 k-points) and 2.8 min (bands at 168 k-points) on 16 vCPUs (Intel Xeon).", "BoltzTraP2, band interpolation and Boltzmann transport, 3 runs (12 atoms, 14 bands): from 18 s (550 irreducible k-points) to 22 s (387 irreducible k-points) on 4 vCPUs (AMD EPYC), summing to 59 s.", "BoltzTraP2, band interpolation and search for valleys (12 atoms, 14 bands, 219 irreducible k-points): 4 s on 4 vCPUs (AMD EPYC).", "Together these used 1.7 vCPU-hours."]}}